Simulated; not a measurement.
{"formula": "Hf2MnFe", "space_group": "P4/mmm", "property": "magnetocrystalline anisotropy and orbital moments", "method": {"name": "r²SCAN with spin–orbit coupling, in the projected form, by second variation, summed by tetrahedra", "program": "dft", "known_error": "On 20 ferromagnetic metals in our tests, given their measured structures and orders, it had the measured easy direction for 16 and the anisotropy constant within a factor of two for 10, but another order can reverse its sign. r²SCAN has no unique form for spins that can tilt. On 60 random magnets with small cells, in the DFT code but with smearing, older PAW data and coarser k-meshes, the spin–orbit part in its multicollinear form, which we trust less, differed from the projected form's by a median of 21%, and had the other sign for 6. In the projected form, second variation came within 10% of self-consistent runs for 56 of the 58 of those that had both."}, "notes": ["With so heavy an element, second variation can be a third off a self-consistent result.", "The anisotropy is for 0 K, and includes the dipolar energy. We haven't tested the orbital moments against measurements.", "The remaining notes are on the crystal's structure and ground state.", "r²SCAN puts the magnetic metals Cr, Fe and Co too low in energy beside many of their compounds, so one that has been made can seem unstable, most of all where that element is among its competing phases.", "r²SCAN can give a metal moments that are too large, or that the real one lacks, and can choose the wrong order."], "structure": {"cell": {"a": 4.567, "c": 3.241}, "sites": [["Hf", "2e", 0, 0.5, 0.5], ["Mn", "1a", 0, 0, 0], ["Fe", "1c", 0.5, 0.5, 0]], "relaxed_in": "r²SCAN", "starting_structure": "a calculated one from the Alexandria database"}, "values": {"anisotropy_constant_MJ_per_m3": -4.96, "anisotropy_energy_meV_per_magnetic_atom": -1.0, "easy_plane_at_right_angles_to": "c", "direction_is_clear_of_the_k_point_error": true, "field_that_turns_it_out_of_the_plane_T": 21, "spin_magnetisation_T": 0.58, "orbital_moments_μB": {"spins along c": {"Hf": -0.061, "Mn": -0.042, "Fe": 0.075}, "spins along a": {"Hf": -0.064, "Mn": -0.067, "Fe": 0.075}}}, "ground_state": {"method": "r²SCAN", "program": "dft", "energy_above_hull_meV_per_atom": 126, "magnetic_order": "ferromagnetic"}, "notes_on_the_results": {"notes": ["Spin–orbit coupling is added to the collinear state by second variation. In r²SCAN the spin moments within atomic spheres are Hf −0.47, Mn 3.19, Fe 2.08 μB. The magnetic atoms are taken to be those of Mn and Fe.", "The spins lie in the plane at right angles to c. Along c they cost 1.05 meV per magnetic atom more, so K = −4.96 MJ/m³, to within about 0.31 from the k-points and how they are summed.", "In meV per magnetic atom, the energy along a less that along c is made of −0.97 from spin–orbit coupling in second variation with smearing, −0.08 from removing the smearing and +0.00 from the dipolar fields between the atoms (without a sample's shape). Half the change in each element's spin–orbit energy is Hf −0.77, Mn +0.11, Fe −0.03. That splits what two elements cause together equally between them, and would add up to the first part if second order were exact.", "Orbital moments are means over a site's atoms, projected on orthogonalised (Löwdin) atomic orbitals, in second variation, and positive where parallel to the atom's spin.", "As a magnet it has no easy axis, and so no magnetic hardness.", "The dipolar part is summed over the spin density of the run without spin–orbit coupling. It leaves out each atom's field on itself, taking an atom to be all the points that lie nearest to it.", "In its projected form, r²SCAN sees the spin density only along the direction that is being tested, so a tilt of the spins away from that direction has no exchange field.", "The finest k-mesh has 13,824 points. The directions' energies are summed on it by tetrahedra, which have no smearing but converge more slowly with the k-mesh. The density, the spin and orbital moments and the elements' shares have a Gaussian smearing of 0.1 eV. The PAW data and the cutoff, of 561 eV, are the defaults of the DFT code.", "The remaining notes are on the crystal's structure and ground state.", "Another structure of this formula, one built by analogy with a form of Hf₂TcFe, in space group Fm-3m, lies 11 meV per atom below the crystal."]}, "run_times": {"this_property": ["r²SCAN single point (4 atoms, 512 k-points, spin-polarised): 33 s on 4 vCPUs (Intel Xeon).", "NumPy and SciPy, dipolar sum over the spin density: 3 s on 4 vCPUs (Intel Xeon).", "r²SCAN single point with force-theorem magnetic anisotropy, continued from the converged state, 2 runs (4 atoms, 512 k-points, spin-polarised): 3.3 min (4,096-point k-mesh for the non-self-consistent bands) and 7.1 min (13,824-point k-mesh for the non-self-consistent bands) on 4 vCPUs (Intel Xeon).", "Together these used 44 vCPU-minutes."]}}